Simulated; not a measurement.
{"formula": "Ba(BF4)2", "space_group": "R-3m", "property": "band gap", "method": {"name": "HSE06, without phonons or spin–orbit coupling, but for the values that name the coupling", "program": "dft"}, "notes": ["Coordinates of k are in the reciprocal axes of the conventional cell."], "caution": "The crystal's structure or ground state is in some doubt; see the notes after the results.", "values": {"band_gap_eV": 10.99, "gap_type": "indirect", "valence_top_at": "zone-boundary point k = (0.5, 0, 0.5)", "conduction_bottom_at": "Γ", "least_direct_gap_eV": 11.1, "least_direct_gap_at": "Γ", "band_gap_with_spin_orbit_eV": 11.0}, "structure": {"cell": {"a": 5.208, "c": 17.874}, "sites": [["Ba", "3a", 0, 0, 0], ["B", "6c", 0, 0, 0.2298], ["F", "6c", 0, 0, 0.1525], ["F", "18h", 0.1456, 0.8544, 0.2581]], "relaxed_in": "r²SCAN", "starting_structure": "a calculated one from the Alexandria database"}, "ground_state": {"method": "r²SCAN", "program": "dft", "energy_above_hull_meV_per_atom": 14, "band_gap_eV": 9.59, "magnetic_order": "none"}, "notes_on_the_results": {"notes": ["The gap with spin–orbit coupling is HSE06's, plus the 0.01 eV that the coupling adds to the gap in r²SCAN on this structure.", "The remaining notes are on the crystal's structure and ground state.", "The crystal's relaxation began in space group C2/m with 11 atoms in the primitive cell, and ended within 0.03 Å of the higher symmetry of space group R-3m.", "The crystal lies 14 meV per atom above another structure of this formula, a measured one (COD 2016138) in space group C2/m."], "on_the_method": {"known_error": "In our tests on 19 halides to which it gave over 6 eV, HSE06 was 2 eV narrower than the measured gap on average."}}, "run_times": {"this_property": ["HSE06 single point with band energies (11 atoms, 36 k-points, bands at 4 k-points): 14 s on 16 vCPUs (AMD EPYC).", "r²SCAN+SOC single point with band energies (11 atoms, 75 k-points, with a search for the band edges over many further k-points): 12 s on 16 vCPUs (AMD EPYC).", "Together these used 6.9 vCPU-minutes.", "Of these, the runs added for a study of the band edges with spin–orbit coupling (methods run: r²SCAN+SOC) used 3.2 vCPU-minutes.", "A calculation may also rest on runs that weren't added for it."]}}